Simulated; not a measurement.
{"formula": "MnAlGe", "space_group": "Amm2", "property": "electric field gradients and quadrupole couplings", "method": {"name": "r²SCAN", "program": "dft", "known_error": "In our tests on 74 crystals, none a known magnet or with a U, 83 quadrupole couplings lay typically 10% from the measured ones, but small ones can be far off, and in four salts with nearly degenerate d orbitals Fe's Mössbauer splittings were mostly 1.6 to 3 times too large."}, "notes": ["The gradients are for atoms at rest. Vzz is the tensor's principal value of largest size. A coupling is the size of eQVzz/h, for the isotope's tabulated quadrupole moment Q (Stone, IAEA, INDC(NDS)-0833, 2021). A site's number counts its element's sites in the structure's order.", "The gradients are those of the magnetic state, whose order, uneven filling of the orbitals or slight distortion can give a site a gradient or an asymmetry that the structure's symmetry forbids. Where it makes a site's atoms differ, the largest is given. An NQR line leaves out the hyperfine field of that order, which would split it.", "The remaining notes are on the crystal's structure and ground state.", "r²SCAN can give a metal moments that are too large, or that the real one lacks, and can choose the wrong order."], "caution": "Some of these results are doubtful; see the notes after them.", "structure": {"cell": {"a": 4.275, "b": 5.292, "c": 8.549}, "sites": [["Mn", "4d", 0, 0.2456, 0], ["Al", "2a", 0, 0, 0.2545], ["Al", "2b", 0.5, 0, 0.4899], ["Ge", "2a", 0, 0, 0.7465], ["Ge", "2b", 0.5, 0, 0.0212]], "relaxed_in": "r²SCAN", "starting_structure": "a calculated one from the Alexandria database"}, "values": {"sites": {"Mn": {"Vzz_1e21_V_per_m2": -5.8, "asymmetry": 0.06, "isotope": "55Mn", "quadrupole_coupling_size_MHz": 46.2, "highest_NQR_line_MHz": 13.9}, "Al1": {"Vzz_1e21_V_per_m2": 4.45, "asymmetry": 0.89, "Vzz_axis": "along a", "isotope": "27Al", "quadrupole_coupling_size_MHz": 15.8, "highest_NQR_line_MHz": 4.25}, "Al2": {"Vzz_1e21_V_per_m2": 4.65, "asymmetry": 0.89, "Vzz_axis": "along c", "isotope": "27Al", "quadrupole_coupling_size_MHz": 16.5, "highest_NQR_line_MHz": 4.44}, "Ge1": {"Vzz_1e21_V_per_m2": 19.3, "asymmetry": 0.23, "isotope": "73Ge", "quadrupole_coupling_size_MHz": 91.4, "highest_NQR_line_MHz": 15.2}, "Ge2": {"Vzz_1e21_V_per_m2": 18.2, "asymmetry": 0.26, "isotope": "73Ge", "quadrupole_coupling_size_MHz": 86.1, "highest_NQR_line_MHz": 14.3}}}, "ground_state": {"method": "r²SCAN", "program": "dft", "energy_above_hull_meV_per_atom": 132, "magnetic_order": "antiferromagnetic"}, "notes_on_the_results": {"notes": ["By Löwdin's projections, Al1's p orbital along the axis of Vzz holds 0.60 electrons, and the two across it 0.80 each on average; Al2's p orbital along the axis of Vzz holds 0.58 electrons, and the two across it 0.80 each on average. These counts move charge from anions to cations, so they compare only between sites with like neighbours, and to about 0.03 electron. In our tests such counts followed large changes of a gradient, but not always those of about 10%.", "At Mn, Ge1 and Ge2, a coarser mesh of k-points may change the gradient by up to a quarter, or by 0.04 × 10²¹ V/m² where it is small.", "Where the asymmetry is near 1, Vzz's sign and axis say little.", "The remaining notes are on the crystal's structure and ground state.", "Another structure of this formula, a measured one (COD 9008318) in space group P4/nmm, lies 112 meV per atom below the crystal."]}, "run_times": {"this_property": ["r²SCAN single point with electric field gradients, 2 runs (12 atoms, spin-polarised): 28 s (500 k-points) and 47 s (1,152 k-points) on 16 vCPUs (AMD EPYC).", "r²SCAN single point (12 atoms, 500 k-points, spin-polarised): 28 s on 16 vCPUs (AMD EPYC).", "Together these used 27 vCPU-minutes."]}}